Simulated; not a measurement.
{"formula": "AgMgF3", "space_group": "R-3", "property": "orbital make-up of the electronic states", "method": {"name": "r²SCAN, with Löwdin's projections of the states", "program": "our DFT code", "known_error": "In our tests on 61 crystals, our DFT code and VASP agreed within 0.05 eV on a centre and 1 point on a share nine times in ten, but another choice of orbitals often changes a share by 10 to 60% of itself, and typically moves a centre by 0.1 eV, or by 0.3 for an early metal's d and 0.7 for a metal's p."}, "notes": ["Our DFT code projects the states on free atoms' orbitals, made orthogonal by Löwdin's method, and our own script averages over energy, so counts and shares are approximate.", "A shell's centre is the mean energy of the middle 80% of its filled states, over all its element's atoms, and its marks are the means around their 10% and 90% points. Its count includes its share of the bonds, so a formally empty shell has one too.", "What a shell has below the lowest energy that is counted, as in the 2s bands of N, O and F, is left out, so its count can be short.", "Energies are from the valence-band top, and states are counted down to −12 eV. A shell may have gaps between its marks, so its centre is a mean and needn't be a level. Weight in a distant band can pull a mark far out, and the centre too.", "The shares of the highest filled and the lowest empty state are means over any states that are degenerate with them. Those within 0.3 eV can differ, since a flatter band nearby can outweigh that state.", "The remaining notes are on the crystal's structure and ground state.", "r²SCAN puts Cu's and Ag's filled d levels too high, so such a compound's gap is typically 1 to 2 eV too narrow, and can close."], "caution": "Some of these results are doubtful; see the notes after them.", "structure": {"cell": {"a": 5.293, "c": 16.491}, "sites": [["Ag", "6c", 0, 0, 0.1443], ["Mg", "6c", 0, 0, 0.339], ["F", "18f", 0.0095, 0.3874, 0.9329]], "relaxed_in": "r²SCAN", "starting_structure": "a calculated one from the Alexandria database"}, "values": {"filled_shells": {"Ag 4d": {"electrons_per_atom": 10.0, "centre_eV": -0.73, "lower_mark_eV": -2.5, "upper_mark_eV": -0.2}, "F 2p": {"electrons_per_atom": 5.8, "centre_eV": -3.71, "lower_mark_eV": -5.0, "upper_mark_eV": -2.3}}, "shares_within_0.3_eV_of_the_valence_band_top_percent": {"Ag 4d": 82, "F 2p": 17, "the rest": 1}, "shares_within_0.3_eV_of_the_conduction_band_bottom_percent": {"F 2p": 6, "Ag 4d": 1, "the rest": 93}, "shares_of_the_highest_filled_state_percent": {"Ag 4d": 79, "F 2p": 20, "the rest": 1}, "shares_of_the_lowest_empty_state_percent": {"F 2p": 4, "Ag 4d": 1, "the rest": 95}}, "ground_state": {"method": "r²SCAN", "program": "our DFT code", "energy_above_hull_meV_per_atom": 46, "magnetic_order": "none"}, "notes_on_the_results": {"notes": ["The rest of the states lies in shells that aren't named, such as most elements' outer s, or in no orbital, as between the atoms. At the conduction-band bottom it is so large that the named shells are a poor description. Most metals' empty p shells aren't projected on, so their neighbours' counts and shares take in part of that weight.", "The remaining notes are on the crystal's structure and ground state.", "The crystal lies 46 meV per atom above another structure of this formula, one from the Materials Project in space group R-3c."]}, "run_times": {"this_property": ["Our DFT code, r²SCAN single point with density of states (10 atoms, 6×6×6 k-mesh, 13×13×13 k-mesh for the density of states): 9 s on 16 vCPUs (AMD EPYC)."]}}